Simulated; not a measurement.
{"formula": "Li5La5Si4N12", "space_group": "P-4b2", "property": "point defect", "of": {"defect": "Li on La's site", "site": ["La", "2d", 0, 0.5, 0.5]}, "method": {"name": "DD-RSH-CAM supercell at one k-point, with the atoms held where r²SCAN left them after a search in PBEsol, and corrected for its size", "program": "VASP 6.6.1, with our DFT code for the band gap and the permittivities, and pydefect 0.10.1 for the correction"}, "notes": ["Each charge's spin was chosen at a k-point that splits degenerate levels, and in PBEsol unless another came close there, so a higher one may be the true one. Only the nearest neighbours are listed, so longer bonds may be left out.", "The remaining notes are on the crystal's structure and ground state.", "The gap in r²SCAN is typically 20 to 30% too narrow, by our tests."], "caution": "Some of these results are doubtful; see the notes after them.", "values": {"host_band_gap_eV": 3.99, "stable_charges": [3, 2, 1, -1, -2], "transition_levels": [{"charges": "+3/+2", "above_valence_band_eV": 0.39, "below_conduction_band_eV": 3.61}, {"charges": "+2/+1", "above_valence_band_eV": 0.94, "below_conduction_band_eV": 3.05}, {"charges": "+1/-1", "above_valence_band_eV": 1.07, "below_conduction_band_eV": 2.92}, {"charges": "-1/-2", "above_valence_band_eV": 1.3, "below_conduction_band_eV": 2.7}]}, "structure": {"cell": {"a": 11.043, "c": 5.586}, "sites": [["Li", "2c", 0, 0.5, 0], ["Li", "8i", 0.1153, 0.293, 0.1443], ["La", "2d", 0, 0.5, 0.5], ["La", "8i", 0.1178, 0.8773, 0.2672], ["Si", "8i", 0.1105, 0.7323, 0.7628], ["N", "4g", 0.2128, 0.7128, 0], ["N", "4h", 0.1722, 0.6722, 0.5], ["N", "8i", 0.0301, 0.3325, 0.8051], ["N", "8i", 0.1062, 0.8909, 0.734]], "relaxed_in": "r²SCAN", "starting_structure": "a calculated one from the Materials Project"}, "ground_state": {"method": "r²SCAN", "program": "our DFT code", "energy_above_hull_meV_per_atom": 0, "magnetic_order": "none"}, "notes_on_the_results": {"notes": ["Charges from +4 to −2 were calculated, in a supercell of 104 atoms whose images lie 11.2 Å apart. There, at one mean-value k-point, away from Γ, VASP relaxed 27 defect structures with PBEsol, and then, with r²SCAN, the best at each charge that the defect held. A relaxation stops, often at its first step in the second functional, once it is predicted to gain under 4 meV more in the first or 8 meV in the second, and that gain is counted. One that runs out of steps may have up to 50 meV left. The size correction (after Kumagai and Oba) uses a static permittivity of 17.3 to 18.5 by axis. Of two sites it is on the one that is lowest at a charge of −2, by 0.26 eV in PBEsol. Its other charges were started only there, and on another site its levels may differ.", "VASP then ran DD-RSH-CAM on seven of the defect's structures and on the perfect cell, with the atoms held. Those are the states that were stable in r²SCAN or might become so, and the hybrid hasn't tested any other charge. The valence-band top is the perfect cell's highest level, moved by r²SCAN's step from its k-point to the true top, and the gap of 4.0 eV is DD-RSH-CAM's by our DFT code. DD-RSH-CAM's share of exact exchange falls from 100% at short range to 18% at long range, which is the inverse of the crystal's electronic permittivity, and is half way between at 0.4 Å.", "As the Fermi level rises through the gap, the defect's charge goes from +3 to +2, then +1, then −1, then −2. (+3/+2) lies 0.39 eV above the valence-band top and 3.61 eV below the conduction-band bottom. (+2/+1) lies 0.94 eV above the valence-band top and 3.05 eV below the conduction-band bottom. (+1/−1) lies 1.07 eV above the valence-band top and 2.92 eV below the conduction-band bottom. It takes more than one electron at once (negative U), and there the charge 0 lies 0.19 eV higher. (−1/−2) lies 1.30 eV above the valence-band top and 2.70 eV below the conduction-band bottom.", "Counting from the valence-band top, the study from r²SCAN's energies, in HSE06's gap of 3.5 eV, has (+3/+2) at 0.21 eV; (+2/0) at 0.50 eV; (0/−1) at 0.87 eV; (−1/−2) at 1.05 eV. That puts (+3/+2) 3.33 eV, (+2/0) 3.04 eV, (0/−1) 2.67 eV and (−1/−2) 2.49 eV below HSE06's conduction-band bottom. Not all of that study's levels are settled.", "At a charge of −2, it has 3 N at 2.06 to 2.73 Å and 2 Li at 2.68 to 2.72 Å, where La had 6 N at 2.54 to 2.69 Å and 2 Li at 2.79 Å (of which 3 N are now 2.99 to 3.30 Å away), and lies 0.9 Å off the site, and one Li atom has moved 1.7 Å towards the defect's site. At a charge of −1, with one unpaired electron and 78% of the atoms' spin on two N, it has 3 N at 2.07 to 2.72 Å and 2 Li at 2.65 to 2.73 Å, where La had 6 N at 2.54 to 2.69 Å and 2 Li at 2.79 Å (of which 3 N are now 2.83 to 3.31 Å away), and lies 0.9 Å off the site, and one Li atom has moved 1.8 Å towards the defect's site. At a charge of +1, with one unpaired electron and 89% of the atoms' spin on two N, it has 4 N at 2.17 to 2.61 Å and 2 Li at 2.66 Å, where La had 6 N at 2.54 to 2.69 Å and 2 Li at 2.79 Å (of which 2 N are now 2.78 to 3.01 Å away), and lies 0.6 Å off the site, and one N atom has moved 1.4 Å towards the defect's site, and two N have formed a bond of 1.45 Å. At a charge of +2, with two unpaired electrons and 77% of the atoms' spin on three N, it has 4 N at 2.16 to 2.46 Å and 2 Li at 2.63 to 2.66 Å, where La had 6 N at 2.54 to 2.69 Å and 2 Li at 2.79 Å (of which 2 N are now 2.74 to 2.93 Å away), and lies 0.6 Å off the site, and one N atom has moved 1.4 Å towards the defect's site, and two N have formed a bond of 1.45 Å. At a charge of +3, with one unpaired electron and 75% of the atoms' spin on four N, it has 6 N at 2.12 to 2.88 Å and 2 Li at 2.57 to 2.68 Å, where La had 6 N at 2.54 to 2.69 Å and 2 Li at 2.79 Å, and lies 0.5 Å off the site, and one N atom has moved 1.4 Å towards the defect's site, and two N have formed a bond of 1.46 Å.", "At a charge of +3, DD-RSH-CAM leaves a force of 1.1 eV/Å, net of any in the perfect cell, on an atom, so that state might gain up to some tenths of an eV by relaxing.", "Much of the conduction-band bottom lies on La, whose 4f levels r²SCAN misplaces, so the defect's levels are less sure than usual.", "In the study in r²SCAN, the last hole at a charge of +3 is bound hardly more deeply, if at all, than one that traps itself in the perfect crystal, which gains perhaps 0.30 eV with its self-interaction avoided. So it may belong or pass to the host, and that charge may not be stable."], "on_the_method": {"known_error": "This sort of defect wasn't checked systematically, but donors' levels deeper than 0.1 eV were 0.4 eV from measured ones on average, and anion vacancies' 0.2 eV."}}, "run_times": {"this_property": ["Our DFT code, r²SCAN DFPT permittivity and Born charges with their ground state (52 atoms, 24 k-points, further k-points of its own for the field's response): 54 s on 16 vCPUs (Intel Xeon).", "Our DFT code, RPA@r²SCAN dielectric matrix at one q-point with its ground state (52 atoms, 2 k-points, 2,841 empty bands, 100 eV screening cutoff): 7.3 min on 16 vCPUs (Intel Xeon).", "Our DFT code, DD-RSH-CAM single point (52 atoms, 12 k-points): 3.2 min on 32 vCPUs (Intel Xeon).", "Our DFT code, DD-RSH-CAM's screened stand-in single point with band energies (52 atoms, 12 k-points, bands at 2 k-points): 6.7 min on 32 vCPUs (Intel Xeon).", "Our DFT code, r²SCAN single point (52 atoms, 12 k-points): 20 s on 4 vCPUs (Intel Xeon).", "Our DFT code, HSE06 single point with band energies (52 atoms, 12 k-points, bands at 2 k-points): 3.7 min on 32 vCPUs (Intel Xeon).", "Our DFT code, r²SCAN single point with band energies (52 atoms, 32 k-points, bands at 4 k-points): 20 s on 16 vCPUs (Intel Xeon).", "Our DFT code, r²SCAN DFPT Γ-point phonons, permittivity and Born charges with their ground state (52 atoms, 24 k-points, further k-points of its own for the field's response): 1.8 min on 16 vCPUs (AMD EPYC).", "pydefect, finite-size charge corrections, 47 runs: 2 to 8 s each on 4 vCPUs, summing to 2.4 min.", "Its runs, timed or not, include those on the perfect crystal, and the semilocal search for the defect's structures."]}}